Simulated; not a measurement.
{"formula": "Au2Zn4Ga", "space_group": "C2/m", "property": "optical response and colour of a metal", "method": {"name": "r²SCAN", "program": "dft", "known_error": "In our tests on 21 metals, its reflectance near 633 nm missed the measured one by 4 percentage points in the median, but by 19 to 28 in copper, TiN and AuAl₂, and in an earlier test by 38 in VN."}, "notes": ["The spectrum is that of independent particles, without local fields or spin–orbit coupling. The free electrons' damping isn't calculated, but taken as 0.1 eV. The transitions between bands are smeared by 0.1 eV, and their lifetimes, which would smooth peaks and dips, are left out.", "A reflectance is a flat surface's at normal incidence, and the colour is that of its mirror reflection in daylight. They and ε are means over polarisations. The film is free-standing and has that mean ε, and the sunlight is AM1.5G. The sphere is far smaller than the wavelength, and a value for a range is a mean over photon energy.", "r²SCAN puts the filled d bands of Au too high, so any transitions from them begin too low, in a true metal by some tenths of an eV.", "The lowest plasmon is taken as the first energy at which ε₁ rises through zero with an ε₂ under 2, or under 5 if that zero is sharp. The strongest peak of energy loss can lie far higher. Over 8 eV ε₁ often grazes zero, so the plasmon can be many eV wide, and another zero could have counted. Its energy hasn't been tested against measurement."], "values": {"unscreened_plasma_energy_of_free_electrons_eV": 6.67, "least_unscreened_plasma_energy_over_polarisations_eV": 6.04, "polarisation_of_plasmon_and_onset": "in the direction in which the crystal conducts best", "lowest_plasmon_eV": 11.93, "interband_onset_eV": null, "reflectance_percent": {"450 nm": 71, "550 nm": 71, "633 nm": 70, "650 nm": 70}, "permittivity_at_633_nm": {"ε1": -13, "ε2": 31}, "interband_ε2": {"0.5 eV": 58, "0.75 eV": 65, "1 eV": 46, "1.25 eV": 40, "1.5 eV": 32, "2 eV": 30, "3 eV": 13, "5 eV": 3.6}, "plasmonic_quality_−ε1/ε2_at_633_nm": 0.43, "colour_CIELAB": {"L*": 87, "a*": 0, "b*": 0, "C*": 1}, "sunlight_absorbed_by_an_opaque_piece_percent": 27, "daylight_through_a_10_nm_film_percent": 14, "width_of_hyperbolic_range_eV": 0.0, "absorption_of_a_small_sphere_in_water_um2_per_um3": {"400 to 700 nm": 9.8, "700 to 1350 nm": 3.1}, "mean_interband_ε2_from_800_to_2500_nm": 48}, "structure": {"cell": {"a": 8.464, "b": 3.812, "c": 8.325, "beta": 120.74}, "sites": [["Au", "4i", 0.2871, 0, 0.7473], ["Zn", "4i", 0.0815, 0, 0.3909], ["Zn", "4i", 0.3593, 0, 0.1414], ["Ga", "2a", 0, 0, 0]], "relaxed_in": "r²SCAN", "starting_structure": "a calculated one from the Alexandria database"}, "ground_state": {"method": "r²SCAN", "program": "dft", "energy_above_hull_meV_per_atom": 55, "magnetic_order": "none"}, "notes_on_the_results": {"notes": ["The free electrons' plasma energy is 6.67 eV (7.0 perpendicular to the bc plane, 7.0 along b and 6.0 along c). The plasmon is given for light polarised in the direction in which the crystal conducts best. With the transitions between bands, the lowest plasmon lies at 11.93 eV, where that polarisation's ε₁ rises through zero and ε₂, with the free electrons' part, is 1.3.", "Up to 8 eV, the mean ε₂ of the transitions between bands has a local peak of 66 at 0.7 eV. For light polarised in the direction in which the crystal conducts best, the ε₂ of the transitions between bands is already over 1 at 0.3 eV, the lowest energy that is looked at, so no onset is given. A clear window, in which it stays under 1 just above the plasmon, is looked for only where the plasmon lies under 5 eV.", "At 633 nm, depending on the polarisation, the reflectance runs from 68 to 71%, a contrast of 4 points by the unrounded values.", "The absorption of a small sphere of it in water has no strong, clear peak between 0.5 and 5 eV, but rises to 150 μm² per μm³ by 5 eV. The sphere's plasmon needs ε₁ near −3.5 and a small ε₂.", "From 1.16 eV to 1.23 eV, ε₁ is negative for one polarisation and positive for another. But to count as hyperbolic it has to be larger in size than ε₂ in both, and no such range is 0.05 eV wide. Within that stretch it comes nearest at 1.20 eV, where ε is −36 + 43i at 53° from a and 0.33 + 43i at 22° from c."]}, "run_times": {"this_property": ["r²SCAN single point with independent-particle optics (7 atoms, 540 k-points, 270-point k-mesh for the optics, 86 bands, k·p interpolation between the k-points): 90 s on 4 vCPUs (AMD EPYC)."]}}